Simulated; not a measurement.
{"formula": "Li2Sr2Al(PO4)3", "space_group": "P2_1/c", "property": "refractive index and optical absorption", "method": {"name": "r²SCAN by independent particles, moved to HSE06's gap, without excitons, local fields, phonons or spin–orbit coupling", "program": "dft", "known_error": "In our tests on 54 crystals with direct gaps over 1.2 eV, it missed the refractive index measured below the gap by 3% on average, while Abbe numbers were about a quarter too high, and absorption near the edge was often only half the measured."}, "notes": ["The onsets share the error of HSE06's gap. In our tests on 19 crystals other than halides to which it gave over 6 eV, HSE06 missed the measured gap, mostly an edge of absorption, by 0.65 eV on average, and was usually too narrow.", "The remaining notes are on the crystal's structure and ground state.", "The gap in r²SCAN is typically 20 to 30% too narrow, by our tests."], "values": {"refractive_index_at_long_wavelengths": 1.62, "electronic_permittivity": 2.62, "refractive_index_at_589_nm": 1.63, "birefringence_at_long_wavelengths": 0.007, "birefringence_at_589_nm": 0.007, "abbe_number": 83, "onset_of_direct_absorption_at_1_per_μm_eV": 8.19, "onset_above_band_gap_eV": 0.77, "onset_of_direct_absorption_at_10_per_μm_eV": 8.77, "direct_absorption_at_589_nm_per_μm": 0, "efficiency_of_an_ideal_solar_cell_0.5_μm_thick_by_direct_absorption_percent": 0.0}, "structure": {"cell": {"a": 4.936, "b": 22.103, "c": 9.812, "beta": 118.75}, "sites": [["Li", "4e", 0.1717, 0.2329, 0.4305], ["Li", "4e", 0.1802, 0.5685, 0.4029], ["Sr", "4e", 0.478, 0.6612, 0.7418], ["Sr", "4e", 0.4777, 0.1602, 0.2633], ["Al", "4e", 0.4897, 0.5093, 0.2507], ["P", "4e", 0.1262, 0.0658, 0.9028], ["P", "4e", 0.1677, 0.7272, 0.4092], ["P", "4e", 0.1764, 0.0765, 0.4349], ["O", "4e", 0.0935, 0.1266, 0.8251], ["O", "4e", 0.1283, 0.2497, 0.731], ["O", "4e", 0.1491, 0.6574, 0.416], ["O", "4e", 0.1741, 0.567, 0.1328], ["O", "4e", 0.1929, 0.5462, 0.6143], ["O", "4e", 0.1978, 0.7465, 0.0611], ["O", "4e", 0.2434, 0.1448, 0.4554], ["O", "4e", 0.2444, 0.0166, 0.8355], ["O", "4e", 0.2649, 0.0535, 0.3132], ["O", "4e", 0.3575, 0.0702, 0.0799], ["O", "4e", 0.3601, 0.0478, 0.5951], ["O", "4e", 0.454, 0.7443, 0.3941]], "relaxed_in": "r²SCAN", "starting_structure": "a measured one from the Crystallography Open Database"}, "ground_state": {"method": "r²SCAN", "program": "dft", "energy_above_hull_meV_per_atom": 0, "magnetic_order": "none"}, "notes_on_the_results": {"notes": ["Every transition is moved up by 1.14 eV, which makes the least direct gap 7.42 eV, as in HSE06. That is also its band gap.", "The transition across r²SCAN's least direct gap, at Γ, is forbidden or nearly so: its Kane energy 2|p|²/m is under 0.01 eV. The first transition at that point whose mean Kane energy is 1 eV or more lies 1.18 eV higher.", "Direct absorption that is under 1 per μm, but can still matter in a thick piece, begins at the least direct gap of 7.42 eV.", "Some polarisation reaches 1 per μm at 8.04 eV, and at 8.36 eV all of them do, a spread of 0.32 eV. The first polarisation lies nearly perpendicular to the ab plane and the last along b, 90° apart.", "Up to 14 eV, the mean ε₂, smoothed by 0.1 eV, has a peak of 3.4 at 11.7 eV."]}, "run_times": {"this_property": ["HSE06 single point with band energies (80 atoms, 6 k-points, bands at 6 k-points): 41 s on 32 vCPUs (AMD EPYC).", "r²SCAN single point with independent-particle optics (80 atoms, 20 k-points, 10-point k-mesh for the optics, 498 bands, k·p interpolation between the k-points): 1.8 min on 16 vCPUs (AMD EPYC).", "r²SCAN single point with independent-particle optics (80 atoms, 20 k-points, 1 k-point for the optics, 190 empty bands): 45 s on 16 vCPUs (AMD EPYC).", "Together these used 62 vCPU-minutes."]}}